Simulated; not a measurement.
{"property": "formation energy and charge levels of a defect in a 2D semiconductor or insulator", "host": "monolayer GaTe (GaSe type)", "formula": "GaTe", "defect": "Cu on a site of Ga", "symbol": "Cu_Ga", "series": ["Atoms on a site of Ga, in monolayer GaTe, with what is put in changing", "Monolayers with Cu on the site of a cation, with the host changing"], "method": "Plane-wave PAW DFT in our DFT code, on a free-standing monolayer that repeats only in its plane, with no symmetry and no vibrations. r²SCAN+rVV10 made 73 rough relaxations in a cell of 36 sites at one k-point, from different sites, remade bonds, random moves and net spins, and from the lowest neutral shapes among 120 relaxations in a learned potential. The search had no starts from the learned potential PET-MAD. In 3,051 other cases its starts gave a neutral form over 0.1 eV (4% of a typical gap) below the other first starts' in 1.0%, and such a form of another defect in 2.4%. That test covered only neutral states. r²SCAN+rVV10 relaxed the lowest few at each charge in the main cell of 144 sites at Γ, and HSE06, which has no dispersion here, relaxed the lowest few of those, and each charge's shape at the next. r²SCAN+rVV10 also tried HSE06's lowest. rev-vdW-DF2 relaxed only r²SCAN+rVV10's lowest, or failing that HSE06's. Each of these three functionals has its own lattice, which is held. Forces were brought under 0.025 eV/Å. The charges from −2 to +2 were tried. The screened hybrid is a single point on HSE06's structure. It is r²SCAN with a share of exact exchange that follows the sheet's calculated screening, from 11% at short range to 100% at long range. Spin–orbit coupling is only in the values that name it, which are single points with any moment along the normal. Each listed charge's lowest state in the main cell was tested by our DFT code's search for lower electronic states. A charged cell is corrected to a lone defect by our own form of the dielectric-slab correction (after Komsa and others, Phys. Rev. X 4, 031044), with r²SCAN+rVV10's static polarisabilities and the far atoms' potentials. VASP 6.6.1 repeated r²SCAN+rVV10's structures as single points.", "lab_check_and_known_error": "This kind missed its lab check for levels, sites and ionisation energies, and passed it for the type of doping. The levels were measured by tunnelling in Mo and W dichalcogenides on substrates, while these sheets are free, and are themselves uncertain by 0.1 to 0.35 eV. With spin–orbit shifts added, HSE06's one-electron levels missed 21 measured depths by 0.30 eV on average (14% of the gap, against a mark of 10%), mostly by being shallower, and ordered 87% of clearly different pairs rightly. Its charge transition levels missed 12 by 0.29 eV (15%), the screened hybrid's by 0.27 (14%), and both ordered only 55% rightly. HSE06 had the measured type of doping in 24 of 26 cases, and the site, shape or spin in 10 of 14, some of them measured on thicker crystals, and two hosts' ionisation energies missed by 3% on average. Before doubtful measurements were set aside those were 25 of 29, 10 of 15 and, for three hosts, 6%. No formation energy was checked against a measurement. In r²SCAN+rVV10, and mostly in Mo and W dichalcogenides, a cell about twice as large moved formation energies and levels by 0.02 eV on average (under 1% of the mean energy or gap), though a shallow carrier's can move by 0.2. In that functional VASP repeated 49 formation energies to 0.02 eV on average (0.7% of their mean size), and 99 levels to under 0.01 eV (0.3% of the gap). In 59 cases from across this kind, a search with three times the starts found an HSE06 state that was over 0.1 eV lower (4% of a typical gap) at 10 of 195 charges, by up to 0.85 eV, though at none in a Mo or W dichalcogenide.", "definitions": "A defect counts as named while its guests stay near their sites and no other atom leaves its own by most of a bond. Other defects of the same atoms, such as swaps, weren't searched in full. Charge transition levels are thermodynamic, between the lowest shapes and spins found at each charge, and include the weakly screened energy of charging a sheet in vacuum. Of the band gaps, only the screened hybrid's and G₀W₀'s have that energy too, so a level just beyond another method's edge (a negative depth) can be inside a free sheet's gap. The screened hybrid's depths can be a few tenths of an eV too large, as its gap is mostly wider than G₀W₀'s and lacks spin–orbit coupling. A substrate or a dielectric would narrow the gap, and make donors and acceptors shallower. A carrier spreads over the cell if its mean weight on the outer half of the atoms is over 60% of that on all. A charge that is only such a carrier isn't counted, and a method that doesn't hold a charge has no value for its levels. A defect that is positive at mid-gap acts as a donor, and one that is negative as an acceptor, while a neutral one may still be a deep trap. There two charges are given where a level lies within 0.1 eV, and a neutral defect's spread carrier counts as given up. The screening length is 2π times the in-plane polarisability. One-electron levels are Kohn–Sham eigenvalues above that method's valence band, aligned by the far atoms with no charge correction. They're among the ten bands on either side of the last filled one, less those that spread over the cell. Without spin or spin–orbit coupling each holds two electrons. HSE06's solid reservoirs have r²SCAN+rVV10's cells, which are scaled to its own minimum unless they hold layers, chains or molecules. In a limit that is rich in one of the host's elements, the monolayer sets the other's, and no further compound is considered. A method in which the monolayer is unstable against its elements has no such limits. Heights count from the bent sheet, and nearest atoms are in Å from the defect's middle, with z along the normal. Moments are Hirshfeld's. A small v is a vacancy.", "notes": ["In r²SCAN+rVV10 the level to the charge +2 lies well inside the valence band, and isn't listed.", "In the screened hybrid the charge +1 isn't listed as stable, since it's the lowest only at Fermi levels where the perfect sheet itself traps carriers, or within 0.05 eV of those.", "In HSE06 the charge -2 is stable over less than 0.15 eV, which is within the method's error."], "host_values": {"lattice_constants_Å": {"HSE06": [4.091], "r²SCAN+rVV10": [4.064], "rev-vdW-DF2": [4.107]}, "bonds_in_HSE06_Å": {"Ga–Ga": [2.45], "Ga–Te": [2.67]}, "band_gap_eV": {"HSE06": 2.17, "screened hybrid": 2.83, "r²SCAN+rVV10": 1.85, "rev-vdW-DF2": 1.45, "r²SCAN+rVV10 with spin–orbit coupling": 1.71, "G₀W₀ from r²SCAN, on HSE06's structure": 2.87}, "valence_band_from_the_vacuum_eV": {"HSE06": -5.73, "screened hybrid": -6.09, "r²SCAN+rVV10": -5.54, "rev-vdW-DF2": -5.5, "r²SCAN+rVV10 with spin–orbit coupling": -5.41}, "static_screening_length_in_r²SCAN+rVV10_Å": 44.5, "carriers_trapped_by_the_perfect_sheet": {"about": "In the same cells and methods, the sheet with no defect was searched for a pair of holes or of electrons that traps itself, from joined atoms and broken bonds, and in HSE06 for a single carrier, from a few distortions. A positive depth means that they are lower trapped than in the band, and a negative one that the state is metastable. No barrier to trapping was calculated, and none of this was checked against a measurement.", "states": [{"carriers": "a hole", "structure_in_HSE06": "No bond is made or broken. The largest moment is 0.07 μB, on Te.", "transition": "(+1/0)", "above_the_valence_band_eV": {"HSE06": -0.29, "screened hybrid": 0.07}}]}, "formation_energy_eV_per_formula_unit": {"HSE06": -0.93, "r²SCAN+rVV10": -0.72, "rev-vdW-DF2": -0.58}}, "formation_energy_when_neutral_eV": {"from fcc Cu and solid Ga (Cmce)": {"HSE06": 1.53, "r²SCAN+rVV10": 1.54, "rev-vdW-DF2": 1.36, "r²SCAN+rVV10 in VASP": 1.58}, "on the two limits": "They are lower bounds, since a guest's own compounds with the host's elements may form first, which can raise them by several eV.", "Ga-rich, with Cu from fcc Cu": {"HSE06": 1.53, "r²SCAN+rVV10": 1.54, "rev-vdW-DF2": 1.36}, "Te-rich, with Cu from fcc Cu": {"HSE06": 0.6, "r²SCAN+rVV10": 0.82, "rev-vdW-DF2": 0.79}}, "charge_with_the_Fermi_level_at_mid_gap": {"HSE06": "0 or -1", "screened hybrid": "0 or -1", "r²SCAN+rVV10": "0 or -1", "rev-vdW-DF2": "0"}, "charges_stable_within_the_gap": {"HSE06": [0, -1, -2], "screened hybrid": [0, -1, -2]}, "charge_transition_levels": [{"transition": "(+1/0)", "from_the_vacuum_eV": {"HSE06": -5.99, "screened hybrid": -6.01, "r²SCAN+rVV10": -5.83, "rev-vdW-DF2": -5.79}, "above_the_valence_band_eV": {"HSE06": -0.26, "screened hybrid": 0.08, "r²SCAN+rVV10": -0.3, "rev-vdW-DF2": -0.29}, "below_the_conduction_band_eV": {"HSE06": 2.44, "screened hybrid": 2.75, "r²SCAN+rVV10": 2.14, "rev-vdW-DF2": 1.75}, "notes_on_the_results": {"caution": ["In HSE06 and the screened hybrid the perfect sheet's own level for trapped holes is deeper than this one or within 0.2 eV of it, so in this step the defect holds them little better, if at all."]}}, {"transition": "(0/-1)", "from_the_vacuum_eV": {"HSE06": -4.61, "screened hybrid": -4.62, "r²SCAN+rVV10": -4.52, "rev-vdW-DF2": -4.57, "r²SCAN+rVV10 with spin–orbit coupling": -4.48}, "above_the_valence_band_eV": {"HSE06": 1.12, "screened hybrid": 1.46, "r²SCAN+rVV10": 1.02, "rev-vdW-DF2": 0.93, "r²SCAN+rVV10 with spin–orbit coupling": 0.92}, "below_the_conduction_band_eV": {"HSE06": 1.05, "screened hybrid": 1.37, "r²SCAN+rVV10": 0.83, "rev-vdW-DF2": 0.52, "r²SCAN+rVV10 with spin–orbit coupling": 0.79}}, {"transition": "(-1/-2)", "from_the_vacuum_eV": {"HSE06": -3.69, "screened hybrid": -3.64, "r²SCAN+rVV10": -3.58, "rev-vdW-DF2": -3.76, "r²SCAN+rVV10 with spin–orbit coupling": -3.58}, "above_the_valence_band_eV": {"HSE06": 2.03, "screened hybrid": 2.45, "r²SCAN+rVV10": 1.95, "rev-vdW-DF2": 1.74, "r²SCAN+rVV10 with spin–orbit coupling": 1.83}, "below_the_conduction_band_eV": {"HSE06": 0.14, "screened hybrid": 0.39, "r²SCAN+rVV10": -0.11, "rev-vdW-DF2": -0.29, "r²SCAN+rVV10 with spin–orbit coupling": -0.12}}], "agreement_of_the_methods": "HSE06, r²SCAN+rVV10 and rev-vdW-DF2 agree on the sign of the formation energy from the elements, and span 0.18 eV, or 12% of the largest. HSE06, screened hybrid, r²SCAN+rVV10 and rev-vdW-DF2 agree on its charge at mid-gap, though a level lies close to there. From the vacuum, the 4 functionals' (+1/0) levels span 0.22 eV, or 10% of HSE06's gap. From the vacuum, the 4 functionals' (0/-1) levels span 0.10 eV, or 5% of HSE06's gap. From the vacuum, the 4 functionals' (-1/-2) levels span 0.18 eV, or 8% of HSE06's gap.", "states": [{"charge": 1, "method": "HSE06", "net_spin_μB": 1, "structure": "One Cu lies 0.28 Å outwards from a site of Ga, with 1 Ga at 2.50 Å and 3 Te at 2.52 Å.", "Bader_charges_e": ["Cu +0.07"], "one_electron_levels_in_the_gap_eV": {"HSE06": ["0.97: up, empty, 55% on Te, 32% on Ga, 14% on Cu", "0.10: down, empty, 63% on Te, 37% on Ga", "0.98: down, empty, 56% on Te, 31% on Ga, 13% on Cu"]}, "charge_correction_eV": 0.64, "nearest_atoms": ["Cu 0.00 0.00 1.58", "Ga 0.00 0.01 -0.92", "Te 0.02 2.40 2.33", "Te 2.09 -1.17 2.35", "Te -2.08 -1.18 2.37", "Ga 2.08 -3.56 1.30", "Ga -2.07 3.59 1.29", "Ga -2.08 -3.56 1.29"]}, {"charge": 0, "method": "HSE06", "net_spin_μB": 0, "structure": "One Cu lies 0.28 Å outwards from a site of Ga, with 1 Ga at 2.52 Å and 3 Te at 2.52 Å.", "Bader_charges_e": ["Cu +0.07"], "one_electron_levels_in_the_gap_eV": {"HSE06": ["1.03: empty, 55% on Te, 32% on Ga, 14% on Cu"], "r²SCAN+rVV10 with spin–orbit coupling": ["0.66 (×2): empty"]}, "nearest_atoms": ["Cu 0.00 0.00 1.59", "Ga 0.01 0.03 -0.93", "Te 0.01 2.41 2.33", "Te 2.09 -1.19 2.36", "Te -2.08 -1.19 2.38", "Ga -2.06 -3.58 1.30"]}, {"charge": -1, "method": "HSE06", "net_spin_μB": 1, "structure": "One Cu lies 0.26 Å outwards from a site of Ga, with 1 Ga at 2.44 Å and 3 Te at 2.57 Å.", "largest_moments_μB": ["Ga 0.22", "Cu 0.18", "Te 0.10", "Te 0.10", "Te 0.10", "Te 0.07", "Te 0.07"], "Bader_charges_e": ["Cu +0.10"], "one_electron_levels_in_the_gap_eV": {"HSE06": ["0.03 (×2): up, filled, 63% on Te, 37% on Ga", "0.62: up, filled, 58% on Te, 30% on Ga, 12% on Cu", "0.01 (×2): down, filled, 66% on Te, 24% on Ga, 10% on Cu", "0.06 (×2): down, filled, 65% on Te, 31% on Ga", "1.37: down, empty, 52% on Te, 31% on Ga, 17% on Cu"], "r²SCAN+rVV10 with spin–orbit coupling": ["0.05: filled", "0.20: filled", "0.23: filled", "0.60: filled", "0.97: empty"]}, "charge_correction_eV": 0.66, "nearest_atoms": ["Cu 0.00 0.00 1.57", "Ga 0.00 0.01 -0.88", "Te 2.08 -1.20 2.48", "Te 0.00 2.40 2.48", "Te -2.08 -1.20 2.48", "Ga -2.02 3.55 1.28", "Ga 4.08 -0.02 1.28", "Ga 2.02 3.55 1.28", "Ga -4.08 -0.02 1.28", "Ga 2.06 -3.52 1.28", "Ga -2.06 -3.52 1.28"]}, {"charge": -2, "method": "HSE06", "net_spin_μB": 0, "structure": "One Cu lies 0.27 Å outwards from a site of Ga, with 1 Ga at 2.39 Å and 3 Te at 2.61 Å.", "Bader_charges_e": ["Cu +0.09"], "one_electron_levels_in_the_gap_eV": {"HSE06": ["0.11 (×2): filled, 62% on Te, 38% on Ga", "0.26 (×2): filled, 66% on Te, 20% on Cu, 14% on Ga", "0.85: filled, 55% on Te, 29% on Ga, 16% on Cu"], "r²SCAN+rVV10 with spin–orbit coupling": ["0.06 (×4): filled", "0.34 (×2): filled", "0.48 (×2): filled", "0.86 (×2): filled"]}, "charge_correction_eV": 2.66, "nearest_atoms": ["Cu 0.00 0.00 1.57", "Ga 0.00 0.00 -0.82", "Te 0.00 2.39 2.60", "Te 2.07 -1.20 2.60", "Te -2.07 -1.20 2.60", "Ga -1.96 3.49 1.26", "Ga 2.05 -3.44 1.27", "Ga 4.00 -0.05 1.27", "Ga 1.96 3.49 1.27", "Ga -4.00 -0.05 1.27", "Ga -2.05 -3.44 1.27"]}], "lowest_neutral_shapes_of_the_search": [{"method": "r²SCAN+rVV10, roughly, in the small cell", "above_the_lowest_eV": 0.0, "net_spin_μB": 0, "structure": "One Cu lies 0.24 Å outwards from a site of Ga, with 1 Ga at 2.41 Å and 3 Te at 2.49 (×2) and 2.50 Å."}, {"method": "r²SCAN+rVV10, roughly, in the small cell", "above_the_lowest_eV": 0.6, "net_spin_μB": 2, "structure": "One Cu lies 0.17 Å outwards from a site of Ga, with 1 Ga at 2.40 Å and 3 Te at 2.52 and 2.56 (×2) Å."}], "run_times": ["r²SCAN+rVV10 single point in our DFT code (36 atoms): 15 s on 4 vCPUs (AMD EPYC).", "r²SCAN+rVV10 rough relaxations of the search, up to eight in turn, in our DFT code, 16 runs (36 atoms): 36 to 955 s each on 4 vCPUs (AMD EPYC 9755).", "relaxations with a learned potential, and not DFT (36 atoms): 3 s on one shared H100.", "r²SCAN+rVV10 single point in our DFT code, 6 runs (144 atoms): 76 to 470 s each on 16 vCPUs (AMD EPYC, AMD EPYC 9755, Intel Xeon 6975P-C).", "r²SCAN+rVV10 relaxation in our DFT code, 5 runs (144 atoms): 234 to 582 s each on 16 vCPUs (AMD EPYC 9755, Intel Xeon 6975P-C).", "r²SCAN+rVV10 relaxation in our DFT code, in which at least one calculation stopped for want of memory, 3 runs (144 atoms): 438 to 744 s each on 16 vCPUs (AMD EPYC 9755).", "r²SCAN+rVV10 relaxation in our DFT code, 3 runs (144 atoms): 20 to 26 s each on one H100.", "HSE06 single point in our DFT code (144 atoms): 19 s on one H200.", "HSE06 relaxation in our DFT code, 8 runs (144 atoms): 16 to 32 s each on one H100.", "HSE06 search for a lower electronic state in our DFT code, 4 runs (144 atoms): 57 to 69 s each on one H100.", "r²SCAN+rVV10 search for a lower electronic state in our DFT code, 2 runs (144 atoms): 882 to 1,036 s each on 16 vCPUs (AMD EPYC 9755).", "screened hybrid single point in our DFT code (144 atoms): 62 s on one H200.", "screened hybrid single point with a search for a lower electronic state in our DFT code, 4 runs (144 atoms): 82 to 214 s each on one H100.", "rev-vdW-DF2 single point in our DFT code (144 atoms): 58 s on 16 vCPUs (AMD EPYC).", "rev-vdW-DF2 relaxation with a search for a lower electronic state in our DFT code, 4 runs (144 atoms): 159 to 796 s each on 16 vCPUs (AMD EPYC 9755).", "r²SCAN+rVV10 spin–orbit single point in our DFT code (144 atoms): 23 s on one H200.", "r²SCAN+rVV10 spin–orbit single point with a search for a lower electronic state in our DFT code, 4 runs (144 atoms): 30 to 74 s each on one H100.", "r²SCAN+rVV10 search for a lower electronic state in our DFT code, in which at least one calculation stopped for want of memory, 2 runs (144 atoms): 619 to 695 s each on 16 vCPUs (AMD EPYC 9755).", "r²SCAN+rVV10 search for a lower electronic state in our DFT code, 2 runs (144 atoms): 21 to 22 s each on one H100."]}